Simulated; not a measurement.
{"material": "NbSn₂ on InGaP₂(110)", "family": "metallic compounds on III–V and II–VI semiconductors", "design": {"semiconductor": "InGaP2", "face": "(110)", "contact": "NbSn2"}, "name": "NbSn₂ on InGaP₂(110)", "semiconductor": "InGaP2", "semiconductor_face": "(110)", "contact": "NbSn2", "contact_structure": "relaxed from COD 1528219", "contact_space_group": "Fddd", "spin": "none, so any magnetic order is left out", "terminating_element": null, "segregated_element": null, "method": "Periodic cells of alternating semiconductor and contact, each with two interfaces and its own orientation of the contact, which takes the strain. The learned potential PET-MAD chose each cell's endings and arrangement. Our DFT code then relaxed all but the semiconductor's middle in r²SCAN (PAW, 480 eV). A barrier joins r²SCAN's Fermi level to the bulk's HSE06 band edges through the electrostatic potential in that middle, with spin–orbit coupling in the valence edge. It and the interface energy are means of the cell's two interfaces. The interface energy is against the bulk semiconductor and the strained contact, whose strain energy is the learned potential's, at the chemical potentials given, which are in the middle of any range that is left free, and against the pure element for any added atoms. That with no reservoir has each cell at the potentials that favour it least, of those that the two crystals allow with the difference between the two mixed elements held as given. A relaxation has settled once its forces are under 0.12 eV/Å and the next step promises under 0.03 eV, or once they are under 0.35 eV/Å and two steps have gained under 0.03 eV.", "check_against_measurements": {"summary": "This method failed its comparison with measurements on such contacts. Against 47 published barriers of cleanly laid contacts on III–V crystals, nearly all pure metals and two on an antimony-covered face, it was 0.30 eV off (root mean square), and 0.19 eV too low on average. The difference between two contacts on one crystal was 0.22 eV off, which is worse than the 0.17 eV of predicting none, though the difference between two semiconductors under one metal did beat that. These compounds, the ordered alloys and interface energies are unchecked. So these values are this method's, and aren't known to be a real contact's.", "properties": {}}, "notes": ["every interface is clean and at 0 K; the search lets the outer 3 to 4 Å of each crystal mix, which for a reactive metal can take up most or all of the contact, as that may be only 11 Å thick", "the search is short and can miss the lowest arrangement, and the barriers have no image lowering or band bending", "the k-mesh is shifted to leave out the zone's centre, so states at a band's very edge aren't sampled; a negative barrier means that the Fermi level lies in the band, and its size is rough", "VASP supplied the band edges' small steps from the k-mesh to the true extrema, and the spin–orbit shift", "the two mixed elements' chemical potentials differ as the energies of formation of InP and GaP do, or as nearly as the contact allows", "InGaP₂ is an ordered crystal, which stands for the alloy with equal parts"], "caution": "Some of these results are doubtful; see the notes after them.", "electron_barrier_eV": 0.9, "hole_barrier_eV": 0.83, "hse06_band_gap_eV": 1.73, "interface_energy_J_per_m2": 0.87, "interface_energy_with_no_reservoir_J_per_m2": 0.93, "values_are": "means over the cells", "cells_without_a_result": 0, "barrier_standard_error_eV": 0.08, "barrier_standard_error_is": "from the 0.14 eV by which such a contact's cells usually scatter", "chemical_potentials_against_the_elements_eV": {"In": -0.35, "Ga": -0.64, "P": -0.35, "Nb": -0.3, "Sn": -0.15}, "cells": [{"contact_face": "(001)", "contact_strains_percent": [1.3, 0.2], "area_angstrom2": 114.3, "formula": "Ga39In35Nb33P76Sn56", "electron_barrier_eV": 0.87, "hole_barrier_eV": 0.86, "interface_energy_J_per_m2": 0.79, "rough_electron_barriers_at_the_semiconductors_upper_and_lower_faces_from_the_field_in_its_middle_eV": [0.93, 0.8], "k_mesh": [6, 2, 1], "largest_force_eV_per_angstrom": 0.028, "relaxation_settled": true, "thickest_mixed_layer_angstrom": 0.0, "contact_atoms": 89, "contact_atoms_over_3.6_angstrom_from_the_semiconductors": 58, "structure_from_the_learned_potential": {"lattice_angstrom": [[0.0, 5.714, 0.0], [-20.01, 0.0, 0.0], [0.184, -0.195, 46.937]], "species": ["Sn", "Sn", "Sn", "Sn", "Sn", "Sn", "Sn", "Sn", "Sn", "Sn", "Sn", "Sn", "Nb", "Nb", "Nb", "Nb", "Nb", "Nb", "Nb", "Nb", "Sn", "Sn", "Sn", "Sn", "Nb", "P", "P", "P", "P", "Ga", "Ga", "Ga", "P", "Ga", "Ga", "In", "P", "In", "In", "P", "In", "In", "P", "P", "P", "P", "P", "Ga", "P", "P", "P", "Ga", "Ga", "Ga", "Ga", "In", "In", "In", "In", "In", "P", "P", "P", "P", "P", "Ga", "P", "Ga", "P", "Ga", "P", "Ga", "P", "Ga", "P", "P", "In", "P", "In", "P", "In", "P", "In", "P", "In", "Ga", "P", "Ga", "P", "Ga", "P", "Ga", "P", "Ga", "P", "P", "In", "P", "In", "P", "In", "P", "In", "P", "In", "Ga", "P", "Ga", "P", "Ga", "P", "Ga", "P", "Ga", "P", "P", "In", "P", "In", "P", "In", "P", "In", "P", "In", "Ga", "P", "Ga", "P", "Ga", "P", "Ga", "P", "Ga", "P", "P", "P", "P", "P", "P", "In", "In", "In", "In", "In", "Ga", "Ga", "Ga", "Ga", "P", "P", "P", "P", "Ga", "P", "P", "P", "In", "P", "P", "In", "In", "P", "In", "In", "Ga", "Ga", "Ga", "P", "P", "P", "Ga", "P", "P", "P", "Sn", "Sn", "Sn", "Sn", "Nb", "Nb", "Nb", "Nb", "Nb", "Nb", "Nb", "Nb", "Sn", "Sn", "Sn", "Sn", "Sn", "Sn", "Sn", "Sn", "Sn", "Sn", "Sn", "Sn", "Sn", "Sn", "Sn", "Sn", "Nb", "Nb", "Nb", "Nb", "Nb", "Nb", "Nb", "Nb", "Sn", "Sn", "Sn", "Sn", "Sn", "Sn", "Sn", "Sn", "Sn", "Sn", "Sn", "Sn", "Sn", "Sn", "Sn", "Sn", "Nb", "Nb", "Nb", "Nb", "Nb", "Nb", "Nb", "Nb", "Sn", "Sn", "Sn", "Sn"], "cartesian_positions_angstrom": [[-9.582, 0.611, -18.738], [-12.847, 0.61, -18.717], [-17.772, 3.593, -18.658], [-4.646, 3.248, -18.631], [-2.841, 0.578, -18.64], [-7.864, 3.302, -18.689], [-19.491, 0.574, -18.647], [-14.505, 3.492, -18.674], [-11.149, 3.43, -17.439], [-6.2, 0.397, -17.257], [-16.219, 0.73, -17.251], [-1.161, 3.425, -17.167], [-1.198, 0.559, -16.308], [-11.197, 0.569, -16.343], [-8.729, 4.876, -16.365], [-16.123, 3.564, -16.24], [-13.576, 2.081, -16.235], [-6.324, 3.237, -16.182], [-18.619, 5.119, -16.061], [-3.816, 1.75, -16.032], [-3.706, 4.572, -15.919], [-18.732, 2.309, -15.729], [-13.671, 4.915, -15.759], [-8.93, 2.132, -15.598], [-11.347, 3.549, -14.51], [-15.267, 1.889, -14.418], [-9.816, 5.443, -14.241], [-5.906, 1.598, -14.163], [-2.036, 1.592, -14.095], [-16.348, 5.415, -14.131], [-7.203, 5.182, -14.108], [-0.382, 5.334, -13.888], [-18.411, 0.862, -13.695], [-12.084, 0.92, -13.72], [-3.938, 0.304, -13.615], [-9.839, 2.718, -12.296], [-12.238, 4.605, -12.316], [-14.152, 2.831, -12.244], [-18.041, 2.824, -11.987], [-16.098, 4.431, -11.963], [-5.919, 2.815, -11.922], [-2.039, 2.855, -11.893], [-7.859, 4.366, -11.92], [-3.996, 4.476, -11.883], [-0.076, 4.329, -11.817], [-13.993, 1.32, -10.144], [-9.975, 1.302, -10.151], [-11.988, 5.692, -10.122], [-18.019, 1.309, -9.96], [-2.025, 1.277, -9.942], [-5.968, 1.281, -9.935], [-16.018, 5.72, -9.992], [-7.972, 5.699, -9.987], [-0.001, 5.732, -9.911], [-4.002, 5.702, -9.859], [-10.029, 2.816, -8.07], [-13.984, 2.824, -8.065], [-17.978, 2.881, -7.98], [-6.035, 2.872, -7.975], [-1.982, 2.862, -7.97], [-12.003, 4.414, -8.075], [-15.971, 4.412, -8.002], [-8.036, 4.401, -7.998], [-19.999, 4.4, -7.966], [-4.001, 4.365, -7.942], [-16.008, 0.0, -6.003], [-18.009, 1.308, -6.003], [-12.006, 0.0, -6.003], [-14.007, 1.308, -6.003], [-8.004, 0.0, -6.003], [-10.005, 1.308, -6.003], [-4.002, 0.0, -6.003], [-6.003, 1.308, -6.003], [0.0, 0.0, -6.003], [-2.001, 1.308, -6.003], [-16.008, 4.406, -4.002], [-18.009, 2.857, -4.002], [-12.006, 4.406, -4.002], [-14.007, 2.857, -4.002], [-8.004, 4.406, -4.002], [-10.005, 2.857, -4.002], [-4.002, 4.406, -4.002], [-6.003, 2.857, -4.002], [0.0, 4.406, -4.002], [-2.001, 2.857, -4.002], [-16.008, 0.0, -2.001], [-18.009, 1.308, -2.001], [-12.006, 0.0, -2.001], [-14.007, 1.308, -2.001], [-8.004, 0.0, -2.001], [-10.005, 1.308, -2.001], [-4.002, 0.0, -2.001], [-6.003, 1.308, -2.001], [0.0, 0.0, -2.001], [-2.001, 1.308, -2.001], [-16.008, 4.406, 0.0], [-18.009, 2.857, 0.0], [-12.006, 4.406, 0.0], [-14.007, 2.857, 0.0], [-8.004, 4.406, 0.0], [-10.005, 2.857, 0.0], [-4.002, 4.406, 0.0], [-6.003, 2.857, 0.0], [0.0, 4.406, 0.0], [-2.001, 2.857, 0.0], [-16.008, 0.0, 2.001], [-18.009, 1.308, 2.001], [-12.006, 0.0, 2.001], [-14.007, 1.308, 2.001], [-8.004, 0.0, 2.001], [-10.005, 1.308, 2.001], [-4.002, 0.0, 2.001], [-6.003, 1.308, 2.001], [0.0, 0.0, 2.001], [-2.001, 1.308, 2.001], [-16.008, 4.406, 4.002], [-18.009, 2.857, 4.002], [-12.006, 4.406, 4.002], [-14.007, 2.857, 4.002], [-8.004, 4.406, 4.002], [-10.005, 2.857, 4.002], [-4.002, 4.406, 4.002], [-6.003, 2.857, 4.002], [0.0, 4.406, 4.002], [-2.001, 2.857, 4.002], [-16.008, 0.0, 6.003], [-18.009, 1.308, 6.003], [-12.006, 0.0, 6.003], [-14.007, 1.308, 6.003], [-8.004, 0.0, 6.003], [-10.005, 1.308, 6.003], [-4.002, 0.0, 6.003], [-6.003, 1.308, 6.003], [0.0, 0.0, 6.003], [-2.001, 1.308, 6.003], [-12.044, 4.385, 7.971], [-20.013, 4.401, 7.968], [-3.996, 4.394, 7.989], [-7.998, 4.404, 7.996], [-15.99, 4.423, 8.046], [-10.012, 2.872, 7.991], [-1.992, 2.854, 7.995], [-6.008, 2.85, 8.002], [-17.991, 2.878, 8.018], [-14.035, 2.811, 8.06], [-12.037, 5.683, 9.952], [-3.957, 5.721, 9.952], [-19.992, 5.719, 9.939], [-8.023, 5.703, 9.996], [-10.023, 1.283, 9.943], [-5.974, 1.266, 9.991], [-1.988, 1.328, 10.011], [-18.026, 1.297, 9.996], [-16.068, 5.712, 10.085], [-14.038, 1.311, 10.136], [-19.876, 4.372, 11.855], [-12.013, 4.437, 11.95], [-5.941, 2.908, 11.902], [-8.014, 4.297, 11.955], [-3.931, 4.532, 12.008], [-1.894, 2.966, 11.965], [-10.071, 2.717, 12.088], [-16.262, 4.322, 12.084], [-14.149, 2.94, 12.153], [-18.132, 2.499, 12.217], [-11.076, 0.5, 13.291], [-3.784, 0.482, 13.743], [-19.433, 4.858, 14.132], [-5.662, 1.78, 14.178], [-16.931, 4.796, 14.196], [-1.794, 1.695, 14.182], [-7.579, 4.781, 14.28], [-14.583, 1.901, 14.497], [-9.916, 4.752, 14.736], [-12.326, 1.878, 14.77], [-18.469, 1.899, 15.084], [-3.51, 4.455, 15.841], [-8.566, 1.79, 15.983], [-13.51, 4.715, 15.976], [-15.965, 0.468, 16.06], [-0.968, 3.188, 16.077], [-6.034, 0.3, 16.161], [-15.975, 3.304, 16.116], [-0.933, 0.335, 16.111], [-6.049, 3.177, 16.235], [-11.056, 3.276, 16.376], [-11.088, 0.427, 16.445], [-18.5, 4.658, 17.14], [-3.499, 1.675, 17.263], [-8.434, 4.645, 17.451], [-13.619, 1.884, 17.511], [-16.914, 1.82, 18.544], [-0.113, 1.816, 18.543], [-1.74, 4.655, 18.616], [-6.758, 1.775, 18.701], [-5.154, 4.583, 18.672], [-15.316, 4.676, 18.665], [-10.221, 1.785, 18.817], [-11.818, 4.716, 18.824], [-13.525, 1.825, 20.458], [-8.49, 4.649, 20.418], [-3.462, 1.769, 20.244], [-18.518, 4.666, 20.222], [-13.561, 4.683, 21.051], [-8.465, 1.791, 21.067], [-3.459, 4.626, 20.993], [-18.523, 1.811, 20.981], [-11.008, 3.242, 21.194], [-5.957, 0.344, 21.121], [-0.985, 3.211, 21.076], [-16.05, 0.408, 21.088], [-11.009, 0.382, 21.976], [-5.941, 3.197, 21.93], [-0.983, 0.36, 21.885], [-16.079, 3.264, 21.909], [-12.709, 3.259, 23.479], [-7.61, 0.339, 23.476], [-2.65, 3.216, 23.475], [-17.719, 0.411, 23.454], [-14.41, 0.405, 23.473], [-9.307, 3.235, 23.478], [-4.28, 0.322, 23.474], [-19.352, 3.233, 23.459], [-16.027, 3.256, 25.025], [-11.012, 0.377, 25.022], [-5.979, 3.214, 25.041], [-1.001, 0.372, 25.049], [-13.531, 1.836, 25.805], [-8.488, 4.638, 25.819], [-3.495, 1.767, 25.847], [-18.514, 4.691, 25.827], [-13.527, 4.697, 25.89], [-8.486, 1.774, 25.872], [-3.495, 4.612, 25.97], [-18.512, 1.842, 25.95], [-16.017, 0.419, 26.655], [-11.01, 3.233, 26.528], [-5.995, 0.324, 26.668], [-0.997, 3.226, 26.695]]}, "structure_relaxed_in_r2scan": {"lattice_angstrom": [[0.0, 5.714, 0.0], [-20.01, 0.0, 0.0], [0.203, -0.194, 46.959]], "species": ["Sn", "Sn", "Sn", "Sn", "Sn", "Sn", "Sn", "Sn", "Sn", "Sn", "Sn", "Sn", "Nb", "Nb", "Nb", "Nb", "Nb", "Nb", "Nb", "Nb", "Sn", "Sn", "Sn", "Sn", "Nb", "P", "P", "P", "P", "Ga", "Ga", "Ga", "P", "Ga", "Ga", "In", "P", "In", "In", "P", "In", "In", "P", "P", "P", "P", "P", "Ga", "P", "P", "P", "Ga", "Ga", "Ga", "Ga", "In", "In", "In", "In", "In", "P", "P", "P", "P", "P", "Ga", "P", "Ga", "P", "Ga", "P", "Ga", "P", "Ga", "P", "P", "In", "P", "In", "P", "In", "P", "In", "P", "In", "Ga", "P", "Ga", "P", "Ga", "P", "Ga", "P", "Ga", "P", "P", "In", "P", "In", "P", "In", "P", "In", "P", "In", "Ga", "P", "Ga", "P", "Ga", "P", "Ga", "P", "Ga", "P", "P", "In", "P", "In", "P", "In", "P", "In", "P", "In", "Ga", "P", "Ga", "P", "Ga", "P", "Ga", "P", "Ga", "P", "P", "P", "P", "P", "P", "In", "In", "In", "In", "In", "Ga", "Ga", "Ga", "Ga", "P", "P", "P", "P", "Ga", "P", "P", "P", "In", "P", "P", "In", "In", "P", "In", "In", "Ga", "Ga", "Ga", "P", "P", "P", "Ga", "P", "P", "P", "Sn", "Sn", "Sn", "Sn", "Nb", "Nb", "Nb", "Nb", "Nb", "Nb", "Nb", "Nb", "Sn", "Sn", "Sn", "Sn", "Sn", "Sn", "Sn", "Sn", "Sn", "Sn", "Sn", "Sn", "Sn", "Sn", "Sn", "Sn", "Nb", "Nb", "Nb", "Nb", "Nb", "Nb", "Nb", "Nb", "Sn", "Sn", "Sn", "Sn", "Sn", "Sn", "Sn", "Sn", "Sn", "Sn", "Sn", "Sn", "Sn", "Sn", "Sn", "Sn", "Nb", "Nb", "Nb", "Nb", "Nb", "Nb", "Nb", "Nb", "Sn", "Sn", "Sn", "Sn"], "cartesian_positions_angstrom": [[-9.571, 0.553, -18.72], [-12.851, 0.596, -18.704], [-17.768, 3.565, -18.673], [-4.664, 3.252, -18.635], [-2.946, 0.498, -18.604], [-7.884, 3.312, -18.684], [-19.455, 0.613, -18.61], [-14.537, 3.478, -18.672], [-11.169, 3.424, -17.43], [-6.23, 0.411, -17.254], [-16.276, 0.739, -17.188], [-1.235, 3.414, -17.08], [-1.201, 0.544, -16.342], [-11.231, 0.539, -16.333], [-8.769, 4.841, -16.347], [-16.141, 3.559, -16.252], [-13.6, 2.064, -16.228], [-6.333, 3.246, -16.197], [-18.644, 5.118, -16.042], [-3.849, 1.75, -16.044], [-3.764, 4.572, -15.819], [-18.743, 2.3, -15.651], [-13.68, 4.912, -15.681], [-8.904, 2.042, -15.587], [-11.369, 3.369, -14.557], [-15.324, 1.886, -14.419], [-9.896, 5.286, -14.237], [-5.911, 1.623, -14.144], [-2.041, 1.595, -14.107], [-16.336, 5.39, -14.115], [-7.194, 5.204, -14.125], [-0.422, 5.348, -13.888], [-18.4, 0.785, -13.631], [-11.905, 0.847, -13.576], [-3.968, 0.408, -13.529], [-9.878, 2.779, -12.241], [-12.179, 4.503, -12.247], [-14.12, 2.78, -12.259], [-18.034, 2.81, -12.018], [-16.07, 4.393, -11.962], [-5.961, 2.84, -11.902], [-2.063, 2.861, -11.909], [-7.894, 4.407, -11.93], [-4.02, 4.477, -11.881], [-0.079, 4.304, -11.833], [-13.992, 1.294, -10.146], [-9.994, 1.319, -10.123], [-11.985, 5.67, -10.101], [-18.018, 1.304, -9.978], [-2.03, 1.274, -9.959], [-5.977, 1.29, -9.931], [-16.017, 5.706, -10.002], [-7.989, 5.724, -9.985], [-0.0, 5.721, -9.937], [-4.008, 5.702, -9.858], [-10.026, 2.825, -8.057], [-13.989, 2.816, -8.079], [-17.986, 2.872, -7.995], [-6.039, 2.878, -7.973], [-1.982, 2.856, -7.986], [-12.007, 4.409, -8.051], [-15.978, 4.404, -8.001], [-8.037, 4.41, -7.997], [-20.003, 4.402, -7.97], [-4.003, 4.363, -7.937], [-16.008, 0.0, -6.003], [-18.009, 1.308, -6.003], [-12.006, 0.0, -6.003], [-14.007, 1.308, -6.003], [-8.004, 0.0, -6.003], [-10.005, 1.308, -6.003], [-4.002, 0.0, -6.003], [-6.003, 1.308, -6.003], [0.0, 0.0, -6.003], [-2.001, 1.308, -6.003], [-16.008, 4.406, -4.002], [-18.009, 2.857, -4.002], [-12.006, 4.406, -4.002], [-14.007, 2.857, -4.002], [-8.004, 4.406, -4.002], [-10.005, 2.857, -4.002], [-4.002, 4.406, -4.002], [-6.003, 2.857, -4.002], [0.0, 4.406, -4.002], [-2.001, 2.857, -4.002], [-16.008, 0.0, -2.001], [-18.009, 1.308, -2.001], [-12.006, 0.0, -2.001], [-14.007, 1.308, -2.001], [-8.004, 0.0, -2.001], [-10.005, 1.308, -2.001], [-4.002, 0.0, -2.001], [-6.003, 1.308, -2.001], [0.0, 0.0, -2.001], [-2.001, 1.308, -2.001], [-16.008, 4.406, 0.0], [-18.009, 2.857, 0.0], [-12.006, 4.406, 0.0], [-14.007, 2.857, 0.0], [-8.004, 4.406, 0.0], [-10.005, 2.857, 0.0], [-4.002, 4.406, 0.0], [-6.003, 2.857, 0.0], [0.0, 4.406, 0.0], [-2.001, 2.857, 0.0], [-16.008, 0.0, 2.001], [-18.009, 1.308, 2.001], [-12.006, 0.0, 2.001], [-14.007, 1.308, 2.001], [-8.004, 0.0, 2.001], [-10.005, 1.308, 2.001], [-4.002, 0.0, 2.001], [-6.003, 1.308, 2.001], [0.0, 0.0, 2.001], [-2.001, 1.308, 2.001], [-16.008, 4.406, 4.002], [-18.009, 2.857, 4.002], [-12.006, 4.406, 4.002], [-14.007, 2.857, 4.002], [-8.004, 4.406, 4.002], [-10.005, 2.857, 4.002], [-4.002, 4.406, 4.002], [-6.003, 2.857, 4.002], [0.0, 4.406, 4.002], [-2.001, 2.857, 4.002], [-16.008, 0.0, 6.003], [-18.009, 1.308, 6.003], [-12.006, 0.0, 6.003], [-14.007, 1.308, 6.003], [-8.004, 0.0, 6.003], [-10.005, 1.308, 6.003], [-4.002, 0.0, 6.003], [-6.003, 1.308, 6.003], [0.0, 0.0, 6.003], [-2.001, 1.308, 6.003], [-12.039, 4.385, 7.981], [-20.003, 4.403, 7.963], [-3.997, 4.39, 7.984], [-7.994, 4.407, 8.002], [-15.98, 4.425, 8.051], [-10.008, 2.869, 8.002], [-1.985, 2.865, 7.983], [-6.009, 2.849, 8.006], [-17.978, 2.885, 8.009], [-14.031, 2.804, 8.067], [-12.016, 5.674, 9.978], [-3.947, 5.732, 9.934], [-19.97, 5.732, 9.924], [-8.004, 5.703, 10.01], [-10.003, 1.283, 9.957], [-5.96, 1.278, 10.003], [-1.975, 1.328, 9.986], [-18.007, 1.307, 9.978], [-16.063, 5.704, 10.102], [-14.034, 1.309, 10.149], [-19.868, 4.38, 11.828], [-12.0, 4.406, 11.979], [-5.903, 2.92, 11.911], [-7.988, 4.292, 11.966], [-3.908, 4.562, 12.004], [-1.892, 2.993, 11.89], [-10.037, 2.69, 12.109], [-16.28, 4.348, 12.129], [-14.177, 2.949, 12.145], [-18.141, 2.495, 12.196], [-11.068, 0.486, 13.294], [-3.643, 0.58, 13.676], [-19.556, 4.836, 14.126], [-5.549, 1.803, 14.19], [-17.03, 4.753, 14.25], [-1.636, 1.742, 14.112], [-7.542, 4.785, 14.28], [-14.626, 1.877, 14.477], [-9.903, 4.705, 14.783], [-12.381, 1.819, 14.777], [-18.464, 1.885, 15.028], [-3.521, 4.37, 15.68], [-8.578, 1.798, 15.823], [-13.55, 4.689, 15.977], [-16.007, 0.445, 16.125], [-0.981, 3.195, 16.116], [-6.046, 0.328, 16.182], [-16.013, 3.283, 16.167], [-1.0, 0.328, 16.111], [-6.059, 3.199, 16.225], [-11.092, 3.231, 16.404], [-11.102, 0.389, 16.46], [-18.542, 4.697, 17.169], [-3.494, 1.662, 17.238], [-8.457, 4.632, 17.401], [-13.646, 1.87, 17.502], [-16.893, 1.797, 18.608], [-0.1, 1.796, 18.521], [-1.768, 4.644, 18.622], [-6.8, 1.782, 18.706], [-5.208, 4.582, 18.7], [-15.381, 4.631, 18.735], [-10.256, 1.741, 18.853], [-11.826, 4.705, 18.872], [-13.54, 1.808, 20.428], [-8.539, 4.641, 20.416], [-3.543, 1.784, 20.169], [-18.494, 4.648, 20.182], [-13.559, 4.664, 21.103], [-8.5, 1.782, 21.085], [-3.505, 4.62, 21.003], [-18.531, 1.804, 21.001], [-11.032, 3.22, 21.214], [-5.999, 0.345, 21.133], [-1.003, 3.21, 21.108], [-16.054, 0.38, 21.148], [-11.028, 0.367, 21.994], [-5.995, 3.205, 21.892], [-1.019, 0.363, 21.576], [-16.045, 3.226, 21.923], [-12.706, 3.217, 23.517], [-7.64, 0.327, 23.493], [-2.679, 3.191, 23.461], [-17.731, 0.376, 23.468], [-14.385, 0.385, 23.511], [-9.34, 3.229, 23.504], [-4.31, 0.334, 23.474], [-19.368, 3.243, 23.46], [-16.018, 3.242, 25.027], [-11.012, 0.361, 25.042], [-6.0, 3.175, 25.054], [-1.01, 0.357, 25.33], [-13.529, 1.82, 25.868], [-8.489, 4.611, 25.849], [-3.511, 1.747, 25.859], [-18.523, 4.676, 25.857], [-13.532, 4.684, 25.907], [-8.496, 1.747, 25.881], [-3.512, 4.599, 25.919], [-18.521, 1.831, 25.914], [-16.027, 0.431, 26.704], [-11.01, 3.223, 26.622], [-6.0, 0.301, 26.759], [-1.016, 3.212, 26.746]]}}, {"contact_face": "(001)", "contact_strains_percent": [1.3, 0.2], "area_angstrom2": 114.3, "formula": "Ga35In35Nb25P70Sn48", "electron_barrier_eV": 0.91, "hole_barrier_eV": 0.82, "interface_energy_J_per_m2": 0.76, "rough_electron_barriers_at_the_semiconductors_upper_and_lower_faces_from_the_field_in_its_middle_eV": [1.03, 0.79], "k_mesh": [6, 2, 1], "largest_force_eV_per_angstrom": 0.068, "relaxation_settled": true, "thickest_mixed_layer_angstrom": 1.7, "contact_atoms": 73, "contact_atoms_over_3.6_angstrom_from_the_semiconductors": 43, "structure_from_the_learned_potential": {"lattice_angstrom": [[0.0, 5.714, 0.0], [-20.01, 0.0, 0.0], [-8.978, -0.69, 42.66]], "species": ["Sn", "Sn", "Sn", "Sn", "Sn", "Sn", "Sn", "Sn", "Sn", "Sn", "Sn", "Sn", "Nb", "Nb", "Nb", "Nb", "Nb", "Nb", "Nb", "Nb", "Sn", "Sn", "Sn", "Sn", "P", "P", "Ga", "Ga", "P", "P", "Ga", "Ga", "Ga", "Nb", "In", "In", "In", "P", "In", "P", "In", "P", "P", "P", "P", "P", "P", "P", "P", "Ga", "Ga", "Ga", "Ga", "Ga", "In", "In", "In", "In", "In", "P", "P", "P", "P", "P", "Ga", "P", "Ga", "P", "Ga", "P", "Ga", "P", "Ga", "P", "P", "In", "P", "In", "P", "In", "P", "In", "P", "In", "Ga", "P", "Ga", "P", "Ga", "P", "Ga", "P", "Ga", "P", "P", "In", "P", "In", "P", "In", "P", "In", "P", "In", "Ga", "P", "Ga", "P", "Ga", "P", "Ga", "P", "Ga", "P", "P", "In", "P", "In", "P", "In", "P", "In", "P", "In", "Ga", "P", "Ga", "P", "Ga", "P", "Ga", "P", "Ga", "P", "P", "P", "P", "P", "P", "In", "In", "In", "In", "In", "Ga", "Ga", "P", "Ga", "P", "Ga", "Ga", "P", "P", "P", "P", "In", "In", "In", "P", "P", "P", "In", "P", "In", "Sn", "Sn", "Sn", "Sn", "Sn", "Sn", "Sn", "Sn", "P", "Sn", "Sn", "Sn", "Sn", "Nb", "Nb", "Nb", "Nb", "Nb", "Nb", "Nb", "Nb", "Sn", "Sn", "Sn", "Sn", "Sn", "Sn", "Sn", "Sn", "Sn", "Sn", "Sn", "Sn", "Sn", "Sn", "Sn", "Sn", "Nb", "Nb", "Nb", "Nb", "Nb", "Nb", "Nb", "Nb", "Sn", "Sn", "Sn", "Sn"], "cartesian_positions_angstrom": [[-5.193, 2.955, -18.745], [-6.865, 0.189, -18.715], [-16.802, 0.237, -18.547], [-0.263, 5.936, -18.553], [-15.132, 2.926, -18.549], [-1.85, 3.038, -18.59], [-10.239, 5.876, -18.594], [-11.886, 2.99, -18.549], [-3.462, 5.936, -17.303], [-8.66, 2.924, -17.286], [-13.443, 5.885, -17.131], [-18.701, 3.025, -17.033], [-6.033, 1.56, -16.349], [-3.572, 3.04, -16.246], [-18.596, 5.927, -16.176], [-8.522, 5.858, -16.224], [-10.975, 4.43, -16.157], [-1.13, 4.583, -16.136], [-16.011, 1.527, -16.024], [-13.473, 2.999, -16.053], [-16.086, 4.344, -15.864], [-6.046, 4.382, -15.927], [-1.123, 1.754, -15.2], [-10.904, 1.58, -15.21], [-7.768, 1.704, -14.433], [-4.353, 1.569, -14.403], [-3.271, 5.063, -14.295], [-8.636, 3.998, -14.307], [-14.014, 1.442, -14.094], [-17.854, 1.452, -14.072], [-12.604, 5.142, -14.101], [-19.701, 5.2, -13.899], [-15.993, 5.889, -13.561], [-6.164, 5.808, -13.551], [-1.966, 2.613, -12.39], [-10.203, 2.632, -12.35], [-5.929, 2.67, -12.125], [-4.03, 4.424, -12.064], [-18.073, 2.893, -11.959], [-7.833, 4.422, -12.036], [-13.963, 2.836, -11.938], [-12.006, 4.416, -11.915], [-15.992, 4.368, -11.842], [-0.091, 4.369, -11.81], [-9.988, 1.319, -10.124], [-2.011, 1.336, -10.106], [-5.969, 1.242, -10.011], [-18.004, 1.302, -9.989], [-14.005, 1.283, -9.952], [-3.949, 5.669, -10.021], [-8.016, 5.693, -10.009], [-11.987, 5.714, -9.954], [-0.025, 5.761, -9.906], [-16.005, 5.72, -9.886], [-9.982, 2.826, -8.052], [-2.019, 2.833, -8.041], [-5.993, 2.853, -8.023], [-18.025, 2.865, -7.986], [-13.984, 2.871, -7.982], [-3.99, 4.402, -8.008], [-8.004, 4.4, -8.009], [-11.975, 4.398, -7.985], [-0.018, 4.399, -7.976], [-16.009, 4.384, -7.956], [-16.008, 0.0, -6.003], [-18.009, 1.308, -6.003], [-12.006, 0.0, -6.003], [-14.007, 1.308, -6.003], [-8.004, 0.0, -6.003], [-10.005, 1.308, -6.003], [-4.002, 0.0, -6.003], [-6.003, 1.308, -6.003], [0.0, 0.0, -6.003], [-2.001, 1.308, -6.003], [-16.008, 4.406, -4.002], [-18.009, 2.857, -4.002], [-12.006, 4.406, -4.002], [-14.007, 2.857, -4.002], [-8.004, 4.406, -4.002], [-10.005, 2.857, -4.002], [-4.002, 4.406, -4.002], [-6.003, 2.857, -4.002], [0.0, 4.406, -4.002], [-2.001, 2.857, -4.002], [-16.008, 0.0, -2.001], [-18.009, 1.308, -2.001], [-12.006, 0.0, -2.001], [-14.007, 1.308, -2.001], [-8.004, 0.0, -2.001], [-10.005, 1.308, -2.001], [-4.002, 0.0, -2.001], [-6.003, 1.308, -2.001], [0.0, 0.0, -2.001], [-2.001, 1.308, -2.001], [-16.008, 4.406, 0.0], [-18.009, 2.857, 0.0], [-12.006, 4.406, 0.0], [-14.007, 2.857, 0.0], [-8.004, 4.406, 0.0], [-10.005, 2.857, 0.0], [-4.002, 4.406, 0.0], [-6.003, 2.857, 0.0], [0.0, 4.406, 0.0], [-2.001, 2.857, 0.0], [-16.008, 0.0, 2.001], [-18.009, 1.308, 2.001], [-12.006, 0.0, 2.001], [-14.007, 1.308, 2.001], [-8.004, 0.0, 2.001], [-10.005, 1.308, 2.001], [-4.002, 0.0, 2.001], [-6.003, 1.308, 2.001], [0.0, 0.0, 2.001], [-2.001, 1.308, 2.001], [-16.008, 4.406, 4.002], [-18.009, 2.857, 4.002], [-12.006, 4.406, 4.002], [-14.007, 2.857, 4.002], [-8.004, 4.406, 4.002], [-10.005, 2.857, 4.002], [-4.002, 4.406, 4.002], [-6.003, 2.857, 4.002], [0.0, 4.406, 4.002], [-2.001, 2.857, 4.002], [-16.008, 0.0, 6.003], [-18.009, 1.308, 6.003], [-12.006, 0.0, 6.003], [-14.007, 1.308, 6.003], [-8.004, 0.0, 6.003], [-10.005, 1.308, 6.003], [-4.002, 0.0, 6.003], [-6.003, 1.308, 6.003], [0.0, 0.0, 6.003], [-2.001, 1.308, 6.003], [-11.997, 4.372, 7.925], [-7.991, 4.399, 7.973], [-16.052, 4.408, 8.013], [-4.001, 4.421, 8.015], [-0.003, 4.415, 8.025], [-14.035, 2.879, 7.999], [-9.98, 2.842, 8.014], [-5.985, 2.846, 8.019], [-2.011, 2.866, 8.02], [-18.039, 2.825, 8.038], [-11.996, 5.678, 9.873], [-7.995, 5.672, 9.985], [-14.011, 1.24, 9.941], [-16.029, 5.72, 10.016], [-10.002, 1.291, 10.016], [-3.973, 5.701, 10.049], [-0.078, 5.701, 10.05], [-5.989, 1.276, 10.013], [-2.021, 1.335, 10.036], [-18.055, 1.309, 10.097], [-12.016, 4.307, 11.769], [-6.143, 2.95, 11.889], [-9.86, 2.962, 11.935], [-13.968, 2.695, 11.992], [-7.976, 4.64, 12.058], [-15.913, 4.385, 11.998], [-3.964, 4.283, 12.014], [-18.069, 3.036, 12.005], [-0.171, 4.501, 12.116], [-1.968, 2.645, 12.232], [-12.147, 0.469, 13.53], [-1.299, 0.373, 14.069], [-14.793, 5.138, 14.353], [-4.38, 5.266, 14.383], [-18.715, 1.845, 14.452], [-5.901, 2.075, 14.561], [-15.674, 2.086, 14.616], [-9.392, 2.653, 14.734], [-10.52, 5.066, 15.149], [-2.53, 2.375, 16.297], [-12.484, 2.297, 16.364], [-7.459, 5.224, 16.445], [-17.53, 5.157, 16.436], [-2.5, 5.209, 16.719], [-5.003, 3.75, 16.794], [-0.014, 0.917, 16.756], [-12.477, 5.139, 16.784], [-15.02, 3.724, 16.818], [-7.512, 2.355, 16.943], [-9.964, 0.903, 16.99], [-17.513, 2.326, 16.952], [-0.051, 3.774, 17.627], [-14.98, 0.868, 17.719], [-4.954, 0.902, 17.771], [-10.002, 3.756, 17.942], [-16.719, 3.724, 19.286], [-11.748, 0.853, 19.268], [-6.611, 3.732, 19.341], [-1.679, 0.858, 19.225], [-13.326, 3.795, 19.23], [-8.205, 0.939, 19.378], [-3.336, 3.804, 19.247], [-18.398, 0.93, 19.288], [-15.025, 0.9, 20.78], [-9.95, 3.757, 20.932], [-4.982, 0.89, 20.844], [-0.028, 3.753, 20.785], [-12.489, 2.347, 21.568], [-7.472, 5.183, 21.711], [-2.496, 2.322, 21.612], [-17.55, 5.176, 21.596], [-15.018, 3.755, 21.633], [-9.986, 0.911, 21.713], [-4.971, 3.746, 21.768], [-0.031, 0.895, 21.698], [-17.519, 2.321, 22.4], [-12.531, 5.208, 22.387], [-7.467, 2.326, 22.59], [-2.491, 5.171, 22.503]]}, "structure_relaxed_in_r2scan": {"lattice_angstrom": [[0.0, 5.714, 0.0], [-20.01, 0.0, 0.0], [-8.957, -0.684, 42.659]], "species": ["Sn", "Sn", "Sn", "Sn", "Sn", "Sn", "Sn", "Sn", "Sn", "Sn", "Sn", "Sn", "Nb", "Nb", "Nb", "Nb", "Nb", "Nb", "Nb", "Nb", "Sn", "Sn", "Sn", "Sn", "P", "P", "Ga", "Ga", "P", "P", "Ga", "Ga", "Ga", "Nb", "In", "In", "In", "P", "In", "P", "In", "P", "P", "P", "P", "P", "P", "P", "P", "Ga", "Ga", "Ga", "Ga", "Ga", "In", "In", "In", "In", "In", "P", "P", "P", "P", "P", "Ga", "P", "Ga", "P", "Ga", "P", "Ga", "P", "Ga", "P", "P", "In", "P", "In", "P", "In", "P", "In", "P", "In", "Ga", "P", "Ga", "P", "Ga", "P", "Ga", "P", "Ga", "P", "P", "In", "P", "In", "P", "In", "P", "In", "P", "In", "Ga", "P", "Ga", "P", "Ga", "P", "Ga", "P", "Ga", "P", "P", "In", "P", "In", "P", "In", "P", "In", "P", "In", "Ga", "P", "Ga", "P", "Ga", "P", "Ga", "P", "Ga", "P", "P", "P", "P", "P", "P", "In", "In", "In", "In", "In", "Ga", "Ga", "P", "Ga", "P", "Ga", "Ga", "P", "P", "P", "P", "In", "In", "In", "P", "P", "P", "In", "P", "In", "Sn", "Sn", "Sn", "Sn", "Sn", "Sn", "Sn", "Sn", "P", "Sn", "Sn", "Sn", "Sn", "Nb", "Nb", "Nb", "Nb", "Nb", "Nb", "Nb", "Nb", "Sn", "Sn", "Sn", "Sn", "Sn", "Sn", "Sn", "Sn", "Sn", "Sn", "Sn", "Sn", "Sn", "Sn", "Sn", "Sn", "Nb", "Nb", "Nb", "Nb", "Nb", "Nb", "Nb", "Nb", "Sn", "Sn", "Sn", "Sn"], "cartesian_positions_angstrom": [[-5.269, 2.939, -18.779], [-6.886, 0.209, -18.743], [-16.82, 0.227, -18.568], [-0.256, 5.96, -18.562], [-15.175, 2.918, -18.567], [-1.835, 3.056, -18.616], [-10.259, 5.858, -18.59], [-11.887, 2.978, -18.553], [-3.491, 5.93, -17.327], [-8.627, 2.969, -17.27], [-13.461, 5.84, -17.136], [-18.718, 3.024, -17.016], [-6.046, 1.582, -16.363], [-3.583, 3.029, -16.311], [-18.641, 5.919, -16.189], [-8.507, 5.883, -16.228], [-10.974, 4.427, -16.179], [-1.155, 4.554, -16.172], [-16.022, 1.51, -16.072], [-13.476, 2.985, -16.076], [-16.098, 4.317, -15.787], [-6.047, 4.396, -15.924], [-1.213, 1.724, -15.126], [-10.914, 1.572, -15.192], [-7.77, 1.77, -14.444], [-4.313, 1.581, -14.461], [-3.303, 4.982, -14.337], [-8.701, 4.062, -14.258], [-14.02, 1.408, -14.123], [-17.85, 1.468, -14.101], [-12.67, 5.078, -14.14], [-19.624, 5.149, -13.905], [-15.994, 5.976, -13.493], [-6.12, 5.87, -13.569], [-1.94, 2.57, -12.355], [-10.287, 2.464, -12.389], [-5.968, 2.71, -12.134], [-4.012, 4.412, -12.075], [-18.061, 2.91, -11.99], [-7.833, 4.496, -12.062], [-13.964, 2.816, -11.961], [-11.978, 4.381, -11.947], [-15.978, 4.367, -11.852], [-0.096, 4.368, -11.813], [-9.989, 1.306, -10.102], [-2.006, 1.335, -10.073], [-5.964, 1.258, -10.023], [-17.992, 1.314, -10.011], [-13.992, 1.272, -9.968], [-3.948, 5.666, -10.028], [-8.001, 5.699, -10.002], [-11.98, 5.678, -9.974], [-0.011, 5.769, -9.911], [-15.998, 5.718, -9.893], [-9.985, 2.828, -8.051], [-2.017, 2.847, -8.031], [-5.99, 2.845, -8.031], [-18.02, 2.861, -7.998], [-13.982, 2.86, -7.995], [-3.997, 4.405, -8.004], [-7.998, 4.396, -8.006], [-11.978, 4.393, -7.983], [-0.01, 4.405, -7.977], [-16.004, 4.382, -7.957], [-16.008, 0.0, -6.003], [-18.009, 1.308, -6.003], [-12.006, 0.0, -6.003], [-14.007, 1.308, -6.003], [-8.004, 0.0, -6.003], [-10.005, 1.308, -6.003], [-4.002, 0.0, -6.003], [-6.003, 1.308, -6.003], [0.0, 0.0, -6.003], [-2.001, 1.308, -6.003], [-16.008, 4.406, -4.002], [-18.009, 2.857, -4.002], [-12.006, 4.406, -4.002], [-14.007, 2.857, -4.002], [-8.004, 4.406, -4.002], [-10.005, 2.857, -4.002], [-4.002, 4.406, -4.002], [-6.003, 2.857, -4.002], [0.0, 4.406, -4.002], [-2.001, 2.857, -4.002], [-16.008, 0.0, -2.001], [-18.009, 1.308, -2.001], [-12.006, 0.0, -2.001], [-14.007, 1.308, -2.001], [-8.004, 0.0, -2.001], [-10.005, 1.308, -2.001], [-4.002, 0.0, -2.001], [-6.003, 1.308, -2.001], [0.0, 0.0, -2.001], [-2.001, 1.308, -2.001], [-16.008, 4.406, 0.0], [-18.009, 2.857, 0.0], [-12.006, 4.406, 0.0], [-14.007, 2.857, 0.0], [-8.004, 4.406, 0.0], [-10.005, 2.857, 0.0], [-4.002, 4.406, 0.0], [-6.003, 2.857, 0.0], [0.0, 4.406, 0.0], [-2.001, 2.857, 0.0], [-16.008, 0.0, 2.001], [-18.009, 1.308, 2.001], [-12.006, 0.0, 2.001], [-14.007, 1.308, 2.001], [-8.004, 0.0, 2.001], [-10.005, 1.308, 2.001], [-4.002, 0.0, 2.001], [-6.003, 1.308, 2.001], [0.0, 0.0, 2.001], [-2.001, 1.308, 2.001], [-16.008, 4.406, 4.002], [-18.009, 2.857, 4.002], [-12.006, 4.406, 4.002], [-14.007, 2.857, 4.002], [-8.004, 4.406, 4.002], [-10.005, 2.857, 4.002], [-4.002, 4.406, 4.002], [-6.003, 2.857, 4.002], [0.0, 4.406, 4.002], [-2.001, 2.857, 4.002], [-16.008, 0.0, 6.003], [-18.009, 1.308, 6.003], [-12.006, 0.0, 6.003], [-14.007, 1.308, 6.003], [-8.004, 0.0, 6.003], [-10.005, 1.308, 6.003], [-4.002, 0.0, 6.003], [-6.003, 1.308, 6.003], [0.0, 0.0, 6.003], [-2.001, 1.308, 6.003], [-11.99, 4.362, 7.914], [-7.977, 4.402, 7.976], [-16.047, 4.397, 8.021], [-4.001, 4.426, 8.022], [0.008, 4.406, 8.021], [-14.03, 2.874, 8.002], [-9.964, 2.85, 8.009], [-5.973, 2.843, 8.024], [-2.014, 2.873, 8.017], [-18.027, 2.812, 8.047], [-11.964, 5.684, 9.844], [-7.976, 5.694, 9.978], [-13.996, 1.219, 9.931], [-16.001, 5.68, 10.04], [-9.983, 1.311, 10.009], [-3.978, 5.697, 10.071], [-0.077, 5.702, 10.035], [-5.978, 1.306, 10.036], [-2.02, 1.329, 10.023], [-18.027, 1.289, 10.108], [-11.958, 4.298, 11.731], [-6.152, 2.995, 11.922], [-9.785, 2.988, 11.926], [-13.862, 2.652, 11.982], [-7.967, 4.711, 12.066], [-15.856, 4.311, 12.046], [-3.949, 4.299, 12.056], [-18.056, 3.008, 12.009], [-0.155, 4.476, 12.083], [-1.972, 2.623, 12.221], [-12.192, 0.444, 13.471], [-1.242, 0.305, 14.034], [-14.78, 5.116, 14.34], [-4.403, 5.313, 14.44], [-18.779, 1.901, 14.471], [-5.883, 2.072, 14.544], [-15.726, 2.041, 14.696], [-9.483, 2.587, 14.72], [-10.6, 5.057, 15.143], [-2.526, 2.326, 16.266], [-12.434, 2.389, 16.326], [-7.419, 5.233, 16.273], [-17.552, 5.158, 16.346], [-2.484, 5.177, 16.75], [-4.979, 3.725, 16.799], [0.01, 0.891, 16.784], [-12.493, 5.229, 16.844], [-15.038, 3.764, 16.803], [-7.52, 2.347, 16.905], [-9.982, 0.906, 16.988], [-17.528, 2.339, 16.964], [-0.07, 3.745, 17.672], [-15.0, 0.903, 17.675], [-4.976, 0.874, 17.787], [-9.966, 3.777, 17.888], [-16.775, 3.726, 19.296], [-11.769, 0.892, 19.296], [-6.635, 3.743, 19.321], [-1.694, 0.837, 19.236], [-13.31, 3.846, 19.246], [-8.214, 0.934, 19.35], [-3.332, 3.775, 19.247], [-18.385, 0.906, 19.28], [-15.041, 0.911, 20.798], [-9.965, 3.797, 20.921], [-4.996, 0.895, 20.788], [-0.045, 3.751, 20.8], [-12.498, 2.365, 21.585], [-7.473, 5.212, 21.69], [-2.505, 2.318, 21.61], [-17.558, 5.186, 21.592], [-15.032, 3.77, 21.601], [-9.987, 0.946, 21.703], [-4.981, 3.753, 21.746], [-0.042, 0.882, 21.708], [-17.542, 2.33, 22.432], [-12.535, 5.221, 22.416], [-7.469, 2.351, 22.601], [-2.518, 5.174, 22.554]]}}, {"contact_face": "(010)", "contact_strains_percent": [4.2, 0.2], "area_angstrom2": 114.3, "formula": "Ga30In35Nb22P65Sn44", "electron_barrier_eV": 0.93, "hole_barrier_eV": 0.8, "interface_energy_J_per_m2": 1.06, "k_mesh": [6, 2, 1], "largest_force_eV_per_angstrom": 0.104, "relaxation_settled": true, "thickest_mixed_layer_angstrom": 0.0, "contact_atoms": 66, "contact_atoms_over_3.6_angstrom_from_the_semiconductors": 39, "structure_from_the_learned_potential": {"lattice_angstrom": [[0.0, 5.714, 0.0], [-20.01, 0.0, 0.0], [2.432, 3.203, 39.606]], "species": ["Sn", "Sn", "Sn", "Sn", "Sn", "Sn", "Sn", "Sn", "Nb", "Nb", "Sn", "Nb", "Nb", "Sn", "Sn", "Sn", "Nb", "In", "In", "In", "P", "In", "P", "In", "P", "P", "P", "P", "P", "P", "Ga", "P", "P", "Ga", "Ga", "Ga", "Ga", "In", "In", "In", "In", "In", "P", "P", "P", "P", "P", "Ga", "P", "Ga", "P", "Ga", "P", "Ga", "P", "Ga", "P", "P", "In", "P", "In", "P", "In", "P", "In", "P", "In", "Ga", "P", "Ga", "P", "Ga", "P", "Ga", "P", "Ga", "P", "P", "In", "P", "In", "P", "In", "P", "In", "P", "In", "Ga", "P", "Ga", "P", "Ga", "P", "Ga", "P", "Ga", "P", "P", "In", "P", "In", "P", "In", "P", "In", "P", "In", "Ga", "P", "Ga", "P", "Ga", "P", "Ga", "P", "Ga", "P", "P", "P", "P", "P", "P", "In", "In", "In", "In", "In", "Ga", "Ga", "Ga", "Ga", "P", "P", "Ga", "P", "P", "P", "P", "P", "P", "In", "P", "In", "P", "In", "In", "In", "Nb", "Sn", "Sn", "Sn", "Nb", "Nb", "Nb", "Sn", "Nb", "Sn", "Sn", "Sn", "Sn", "Sn", "Sn", "Sn", "Sn", "Sn", "Nb", "Nb", "Nb", "Nb", "Sn", "Sn", "Sn", "Sn", "Sn", "Sn", "Sn", "Nb", "Nb", "Nb", "Nb", "Sn", "Sn", "Sn", "Sn", "Sn", "Sn", "Sn", "Sn", "Sn", "Sn", "Nb", "Nb", "Nb", "Nb", "Sn", "Sn"], "cartesian_positions_angstrom": [[-10.749, 4.697, -18.129], [-0.339, 1.157, -16.709], [-10.349, 3.703, -15.505], [-5.295, 5.272, -15.657], [-15.364, 2.64, -15.652], [-1.898, 3.722, -15.1], [-18.365, 4.078, -15.065], [-8.465, 1.242, -14.812], [-17.837, 1.217, -14.979], [-7.687, 4.045, -14.628], [-12.286, 1.168, -14.523], [-2.83, 0.912, -14.686], [-13.051, 4.039, -14.514], [-5.291, 2.35, -14.473], [-15.549, 5.467, -13.965], [-0.201, 0.326, -13.559], [-10.218, 5.272, -13.205], [-10.079, 2.396, -12.247], [-14.105, 2.564, -12.192], [-18.044, 2.609, -12.294], [-3.844, 4.821, -12.168], [-2.146, 2.834, -12.147], [-8.197, 4.42, -12.025], [-5.884, 3.302, -11.895], [-12.045, 4.249, -11.976], [-16.033, 4.189, -11.777], [-0.008, 4.245, -11.758], [-5.982, 1.422, -10.122], [-14.024, 1.202, -10.066], [-18.004, 1.266, -10.063], [-3.92, 5.809, -10.035], [-10.032, 1.225, -9.975], [-1.953, 1.382, -10.014], [-7.968, 5.76, -9.991], [-12.052, 5.618, -9.966], [-16.052, 5.625, -9.925], [-20.005, 5.69, -9.9], [-14.017, 2.802, -8.058], [-9.986, 2.866, -8.014], [-18.017, 2.814, -8.054], [-5.977, 2.86, -8.012], [-2.01, 2.894, -7.999], [-4.014, 4.457, -8.036], [-7.973, 4.42, -8.015], [-12.019, 4.358, -7.977], [-16.008, 4.358, -7.945], [-19.998, 4.393, -7.934], [-16.008, 0.0, -6.003], [-18.009, 1.308, -6.003], [-12.006, 0.0, -6.003], [-14.007, 1.308, -6.003], [-8.004, 0.0, -6.003], [-10.005, 1.308, -6.003], [-4.002, 0.0, -6.003], [-6.003, 1.308, -6.003], [0.0, 0.0, -6.003], [-2.001, 1.308, -6.003], [-16.008, 4.406, -4.002], [-18.009, 2.857, -4.002], [-12.006, 4.406, -4.002], [-14.007, 2.857, -4.002], [-8.004, 4.406, -4.002], [-10.005, 2.857, -4.002], [-4.002, 4.406, -4.002], [-6.003, 2.857, -4.002], [0.0, 4.406, -4.002], [-2.001, 2.857, -4.002], [-16.008, 0.0, -2.001], [-18.009, 1.308, -2.001], [-12.006, 0.0, -2.001], [-14.007, 1.308, -2.001], [-8.004, 0.0, -2.001], [-10.005, 1.308, -2.001], [-4.002, 0.0, -2.001], [-6.003, 1.308, -2.001], [0.0, 0.0, -2.001], [-2.001, 1.308, -2.001], [-16.008, 4.406, 0.0], [-18.009, 2.857, 0.0], [-12.006, 4.406, 0.0], [-14.007, 2.857, 0.0], [-8.004, 4.406, 0.0], [-10.005, 2.857, 0.0], [-4.002, 4.406, 0.0], [-6.003, 2.857, 0.0], [0.0, 4.406, 0.0], [-2.001, 2.857, 0.0], [-16.008, 0.0, 2.001], [-18.009, 1.308, 2.001], [-12.006, 0.0, 2.001], [-14.007, 1.308, 2.001], [-8.004, 0.0, 2.001], [-10.005, 1.308, 2.001], [-4.002, 0.0, 2.001], [-6.003, 1.308, 2.001], [0.0, 0.0, 2.001], [-2.001, 1.308, 2.001], [-16.008, 4.406, 4.002], [-18.009, 2.857, 4.002], [-12.006, 4.406, 4.002], [-14.007, 2.857, 4.002], [-8.004, 4.406, 4.002], [-10.005, 2.857, 4.002], [-4.002, 4.406, 4.002], [-6.003, 2.857, 4.002], [0.0, 4.406, 4.002], [-2.001, 2.857, 4.002], [-16.008, 0.0, 6.003], [-18.009, 1.308, 6.003], [-12.006, 0.0, 6.003], [-14.007, 1.308, 6.003], [-8.004, 0.0, 6.003], [-10.005, 1.308, 6.003], [-4.002, 0.0, 6.003], [-6.003, 1.308, 6.003], [0.0, 0.0, 6.003], [-2.001, 1.308, 6.003], [-8.014, 4.398, 7.948], [-12.007, 4.4, 7.964], [-16.0, 4.364, 7.978], [-0.022, 4.388, 8.017], [-3.998, 4.416, 7.989], [-6.008, 2.868, 8.014], [-2.024, 2.836, 8.018], [-10.007, 2.836, 8.046], [-18.02, 2.845, 8.028], [-13.988, 2.831, 8.043], [-8.021, 5.726, 9.906], [-11.972, 5.7, 9.936], [-15.94, 5.648, 9.96], [-0.039, 5.692, 10.006], [-6.041, 1.353, 10.024], [-17.994, 1.184, 10.005], [-4.092, 5.716, 9.986], [-10.011, 1.333, 10.078], [-14.006, 1.28, 10.078], [-2.012, 1.303, 10.062], [-8.002, 4.376, 11.826], [-12.016, 4.303, 11.805], [-16.029, 4.35, 11.988], [-2.113, 3.077, 11.863], [-19.952, 4.423, 12.124], [-5.951, 2.814, 12.172], [-4.095, 4.609, 12.028], [-9.994, 2.743, 12.29], [-13.938, 2.666, 12.222], [-18.001, 2.541, 12.164], [-17.912, 5.457, 13.109], [-7.871, 0.542, 13.602], [-12.581, 5.706, 13.912], [-2.972, 2.783, 14.572], [-15.061, 4.25, 14.492], [-5.428, 1.354, 14.997], [-0.493, 4.347, 14.797], [-15.851, 1.364, 14.499], [-10.311, 1.471, 14.984], [-19.701, 1.445, 14.857], [-9.829, 4.347, 15.05], [-6.02, 4.162, 15.156], [-12.79, 2.901, 15.682], [-2.925, 5.672, 15.783], [-17.751, 3.785, 15.308], [-7.872, 1.476, 16.777], [-1.322, 2.84, 17.287], [-11.504, 5.619, 17.27], [-10.374, 2.833, 17.439], [-0.38, 5.688, 17.378], [-15.49, 2.917, 17.096], [-5.418, 5.762, 17.47], [-4.424, 2.88, 17.478], [-14.508, 5.776, 17.056], [-17.935, 1.466, 18.225], [-7.887, 4.311, 18.286], [-12.834, 2.775, 18.999], [-2.918, 5.795, 19.05], [-17.922, 4.344, 18.036], [-0.529, 1.481, 19.852], [-10.374, 4.103, 20.043], [-15.242, 1.42, 19.678], [-5.301, 4.368, 19.936], [-5.974, 1.51, 19.848], [-15.663, 4.257, 19.75], [-9.972, 1.085, 19.546], [-20.081, 4.354, 19.961], [-12.785, 5.678, 20.72], [-2.958, 2.868, 20.784], [-17.886, 1.453, 21.349], [-7.71, 4.848, 21.57], [-1.342, 5.732, 22.414], [-11.354, 3.0, 22.623], [-10.296, 5.873, 22.529], [-0.371, 2.859, 22.342], [-15.389, 5.748, 22.159], [-5.508, 2.862, 22.403], [-4.46, 5.764, 22.412], [-14.4, 2.87, 22.239]]}, "structure_relaxed_in_r2scan": {"lattice_angstrom": [[0.0, 5.714, 0.0], [-20.01, 0.0, 0.0], [2.571, 3.167, 39.442]], "species": ["Sn", "Sn", "Sn", "Sn", "Sn", "Sn", "Sn", "Sn", "Nb", "Nb", "Sn", "Nb", "Nb", "Sn", "Sn", "Sn", "Nb", "In", "In", "In", "P", "In", "P", "In", "P", "P", "P", "P", "P", "P", "Ga", "P", "P", "Ga", "Ga", "Ga", "Ga", "In", "In", "In", "In", "In", "P", "P", "P", "P", "P", "Ga", "P", "Ga", "P", "Ga", "P", "Ga", "P", "Ga", "P", "P", "In", "P", "In", "P", "In", "P", "In", "P", "In", "Ga", "P", "Ga", "P", "Ga", "P", "Ga", "P", "Ga", "P", "P", "In", "P", "In", "P", "In", "P", "In", "P", "In", "Ga", "P", "Ga", "P", "Ga", "P", "Ga", "P", "Ga", "P", "P", "In", "P", "In", "P", "In", "P", "In", "P", "In", "Ga", "P", "Ga", "P", "Ga", "P", "Ga", "P", "Ga", "P", "P", "P", "P", "P", "P", "In", "In", "In", "In", "In", "Ga", "Ga", "Ga", "Ga", "P", "P", "Ga", "P", "P", "P", "P", "P", "P", "In", "P", "In", "P", "In", "In", "In", "Nb", "Sn", "Sn", "Sn", "Nb", "Nb", "Nb", "Sn", "Nb", "Sn", "Sn", "Sn", "Sn", "Sn", "Sn", "Sn", "Sn", "Sn", "Nb", "Nb", "Nb", "Nb", "Sn", "Sn", "Sn", "Sn", "Sn", "Sn", "Sn", "Nb", "Nb", "Nb", "Nb", "Sn", "Sn", "Sn", "Sn", "Sn", "Sn", "Sn", "Sn", "Sn", "Sn", "Nb", "Nb", "Nb", "Nb", "Sn", "Sn"], "cartesian_positions_angstrom": [[-10.889, 4.638, -18.011], [-0.412, 0.992, -16.643], [-10.451, 3.783, -15.394], [-5.412, 5.12, -15.593], [-15.461, 2.625, -15.55], [-1.91, 3.598, -15.069], [-18.572, 4.036, -15.082], [-8.88, 1.092, -14.993], [-17.959, 1.127, -14.934], [-7.812, 3.782, -14.467], [-12.311, 1.162, -14.432], [-2.94, 0.795, -14.618], [-13.151, 4.036, -14.473], [-5.395, 2.216, -14.469], [-15.633, 5.423, -13.967], [-0.302, 0.306, -13.48], [-10.286, 5.358, -12.99], [-9.872, 2.478, -12.242], [-14.158, 2.496, -12.202], [-18.083, 2.588, -12.286], [-3.84, 4.81, -12.206], [-2.2, 2.755, -12.142], [-8.15, 4.632, -12.018], [-5.912, 3.328, -11.9], [-12.038, 4.097, -11.93], [-16.072, 4.16, -11.762], [-0.066, 4.19, -11.727], [-5.952, 1.462, -10.111], [-14.027, 1.165, -10.058], [-18.024, 1.238, -10.056], [-3.926, 5.8, -10.059], [-10.002, 1.219, -10.021], [-1.962, 1.359, -9.992], [-7.914, 5.798, -9.924], [-12.039, 5.582, -10.022], [-16.065, 5.599, -9.921], [-20.021, 5.649, -9.889], [-14.007, 2.793, -8.071], [-9.998, 2.855, -8.035], [-18.018, 2.803, -8.058], [-5.962, 2.872, -7.995], [-2.02, 2.891, -7.996], [-4.008, 4.468, -8.044], [-7.974, 4.407, -7.996], [-12.013, 4.364, -7.986], [-16.009, 4.341, -7.935], [-20.002, 4.375, -7.917], [-16.008, 0.0, -6.003], [-18.009, 1.308, -6.003], [-12.006, 0.0, -6.003], [-14.007, 1.308, -6.003], [-8.004, 0.0, -6.003], [-10.005, 1.308, -6.003], [-4.002, 0.0, -6.003], [-6.003, 1.308, -6.003], [0.0, 0.0, -6.003], [-2.001, 1.308, -6.003], [-16.008, 4.406, -4.002], [-18.009, 2.857, -4.002], [-12.006, 4.406, -4.002], [-14.007, 2.857, -4.002], [-8.004, 4.406, -4.002], [-10.005, 2.857, -4.002], [-4.002, 4.406, -4.002], [-6.003, 2.857, -4.002], [0.0, 4.406, -4.002], [-2.001, 2.857, -4.002], [-16.008, 0.0, -2.001], [-18.009, 1.308, -2.001], [-12.006, 0.0, -2.001], [-14.007, 1.308, -2.001], [-8.004, 0.0, -2.001], [-10.005, 1.308, -2.001], [-4.002, 0.0, -2.001], [-6.003, 1.308, -2.001], [0.0, 0.0, -2.001], [-2.001, 1.308, -2.001], [-16.008, 4.406, 0.0], [-18.009, 2.857, 0.0], [-12.006, 4.406, 0.0], [-14.007, 2.857, 0.0], [-8.004, 4.406, 0.0], [-10.005, 2.857, 0.0], [-4.002, 4.406, 0.0], [-6.003, 2.857, 0.0], [0.0, 4.406, 0.0], [-2.001, 2.857, 0.0], [-16.008, 0.0, 2.001], [-18.009, 1.308, 2.001], [-12.006, 0.0, 2.001], [-14.007, 1.308, 2.001], [-8.004, 0.0, 2.001], [-10.005, 1.308, 2.001], [-4.002, 0.0, 2.001], [-6.003, 1.308, 2.001], [0.0, 0.0, 2.001], [-2.001, 1.308, 2.001], [-16.008, 4.406, 4.002], [-18.009, 2.857, 4.002], [-12.006, 4.406, 4.002], [-14.007, 2.857, 4.002], [-8.004, 4.406, 4.002], [-10.005, 2.857, 4.002], [-4.002, 4.406, 4.002], [-6.003, 2.857, 4.002], [0.0, 4.406, 4.002], [-2.001, 2.857, 4.002], [-16.008, 0.0, 6.003], [-18.009, 1.308, 6.003], [-12.006, 0.0, 6.003], [-14.007, 1.308, 6.003], [-8.004, 0.0, 6.003], [-10.005, 1.308, 6.003], [-4.002, 0.0, 6.003], [-6.003, 1.308, 6.003], [0.0, 0.0, 6.003], [-2.001, 1.308, 6.003], [-8.03, 4.402, 7.942], [-12.021, 4.383, 7.954], [-16.02, 4.374, 7.981], [-0.048, 4.404, 7.996], [-4.019, 4.462, 8.03], [-6.014, 2.894, 8.0], [-2.059, 2.866, 8.008], [-10.017, 2.833, 8.044], [-18.036, 2.857, 8.035], [-14.015, 2.828, 8.044], [-8.032, 5.707, 9.91], [-11.995, 5.676, 9.931], [-15.974, 5.628, 9.991], [-0.116, 5.774, 9.942], [-6.07, 1.388, 10.017], [-18.039, 1.203, 10.012], [-4.114, 5.788, 10.038], [-10.027, 1.307, 10.064], [-14.027, 1.254, 10.057], [-2.083, 1.423, 10.109], [-8.024, 4.32, 11.805], [-12.05, 4.265, 11.788], [-16.079, 4.292, 11.966], [-2.179, 3.23, 11.932], [-19.999, 4.553, 11.998], [-5.933, 2.835, 12.157], [-4.2, 4.778, 12.156], [-10.032, 2.702, 12.276], [-13.976, 2.603, 12.207], [-18.137, 2.592, 12.161], [-17.962, 5.515, 12.988], [-7.813, 0.507, 13.519], [-12.502, 5.643, 13.928], [-2.809, 2.581, 14.644], [-14.95, 4.218, 14.442], [-5.238, 1.091, 14.777], [-0.33, 4.138, 14.666], [-15.877, 1.323, 14.418], [-10.193, 1.356, 14.926], [-19.332, 1.304, 15.009], [-9.695, 4.286, 15.073], [-5.965, 3.879, 15.141], [-12.713, 2.851, 15.634], [-2.807, 5.438, 15.722], [-17.6, 3.88, 15.254], [-7.762, 1.268, 16.649], [-1.226, 2.717, 17.277], [-11.442, 5.492, 17.25], [-10.255, 2.698, 17.337], [-0.294, 5.535, 17.292], [-15.392, 2.78, 17.021], [-5.354, 5.569, 17.34], [-4.346, 2.676, 17.433], [-14.419, 5.627, 17.074], [-17.825, 1.284, 18.086], [-7.806, 4.127, 18.194], [-12.77, 2.659, 18.923], [-2.846, 5.576, 18.946], [-17.875, 4.146, 17.975], [-0.447, 1.302, 19.758], [-10.33, 3.99, 19.948], [-15.173, 1.286, 19.591], [-5.246, 4.18, 19.844], [-6.027, 1.339, 19.749], [-15.69, 4.105, 19.711], [-9.71, 0.913, 19.379], [-19.926, 4.218, 19.928], [-12.72, 5.601, 20.632], [-2.878, 2.655, 20.69], [-17.808, 1.326, 21.251], [-7.665, 4.743, 21.474], [-1.288, 5.566, 22.302], [-11.336, 2.835, 22.427], [-10.264, 5.746, 22.458], [-0.283, 2.697, 22.266], [-15.354, 5.621, 22.096], [-5.394, 2.687, 22.283], [-4.371, 5.616, 22.29], [-14.318, 2.738, 22.13]]}}], "notes_on_the_results": {"notes": ["in 1 of its 3 cells the two crystals have mixed, so the interface isn't abrupt: the barrier there is that of the mixed layer found, and not of the contact's own crystal and face, and the interface energy includes the heat of that reaction, as far as this thin cell and short search let it go", "the search could add or remove atoms at the chemical potentials given, as if from a reservoir, and the interface energy includes what that gained; had the two crystals been their only source, with pure elements left over or the alloy's proportions shifted, the same cells would give 0.93 J/m², or less if those elements reacted in turn"]}, "run_times": ["structure search with the learned potential PET-MAD, 4 runs (195 to 239 atoms): 884 to 1,733 s each on 16 vCPUs (AMD EPYC).", "r²SCAN relaxation in our DFT code, 3 runs (196 to 239 atoms): 232 to 676 s each on 60 vCPUs (AMD EPYC).", "r²SCAN single point in our DFT code (239 atoms): 1,090 s on 60 vCPUs (AMD EPYC).", "r²SCAN single point in our DFT code, 2 runs (196 to 213 atoms): 163 to 267 s each on 60 vCPUs (AMD EPYC, Intel Xeon)."]}